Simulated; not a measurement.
{"formula": "Y2TiO5", "space_group": "Pnma", "property": "point defect", "of": {"defect": "interstitial H"}, "method": {"name": "r²SCAN supercell at one k-point, searched from several starting structures in PBEsol, corrected for its size, and set against HSE06's band edges", "program": "VASP 6.6.1, with our DFT code for the band edges and the permittivity, and pydefect 0.10.1 for the correction", "known_error": "Hydrogen's levels were 0.07 eV from measured ones on average in eight semiconductors, though in wide gaps it came out deep where a shallow state is also seen; formation energies were 0.5 eV off for Schottky and Frenkel pairs, nearly all in halides, and a like calculation of neutral oxygen vacancies was 0.8 eV off."}, "notes": ["Charges from +1 to −1 were calculated, in a supercell of 96 atoms whose images lie 10.3 Å apart. There, at one mean-value k-point, away from Γ, VASP relaxed eleven defect structures with PBEsol, and then, with r²SCAN, the best at each charge that the defect held. A relaxation stops, often at its first step in the second functional, once it is predicted to gain under 4 meV more in the first or 8 meV in the second, and that gain is counted. One that runs out of steps may have up to 50 meV left. The size correction (after Kumagai and Oba) uses a static permittivity of 12.9 to 17.0 by axis.", "Only its likeliest places were calculated, so a lower one may have been missed. Only the nearest neighbours are listed, so longer bonds may be left out. In such a compound of Ti, HSE06's gap may be too wide as well as too narrow, and the levels' depths err with it. The edges' error also passes into the formation energies of charged states, and of those with a shallow or localised carrier.", "The remaining notes are on the crystal's structure and ground state.", "In a wide-gap oxide of Ti, V, Nb, Ta, Mo or W, the gap in r²SCAN is typically 0 to 15% below the measured edge of absorption, by our tests."], "caution": "Some of these results are doubtful; see the notes after them.", "structure": {"cell": {"a": 10.34, "b": 3.687, "c": 11.242}, "sites": [["Y", "4c", 0.1158, 0.25, 0.2232], ["Y", "4c", 0.1363, 0.25, 0.5563], ["Ti", "4c", 0.1735, 0.25, 0.8809], ["O", "4c", 0.0063, 0.25, 0.846], ["O", "4c", 0.2248, 0.25, 0.0429], ["O", "4c", 0.256, 0.25, 0.7299], ["O", "4c", 0.2653, 0.25, 0.3836], ["O", "4c", 0.4944, 0.25, 0.1052]], "relaxed_in": "r²SCAN", "starting_structure": "a calculated one from the Materials Project"}, "values": {"host_band_gap_eV": 5.19, "stable_charges": [1, -1], "transition_levels": [{"charges": "+1/-1", "above_valence_band_eV": 3.62, "below_conduction_band_eV": 1.57}], "formation_energy_with_fermi_level_at_valence_band_top_eV": {"+1": -2.0, "-1": 5.24}, "formation_energy_with_fermi_level_in_mid_gap_eV": 0.59, "growth_for_these_energies": {"favours_the_defect": "most", "chemical_potentials_from_elements_at_0_K_eV": {"H": -0.71}, "in_equilibrium_with": ["H₂ gas at 1000 K and 1 bar"]}}, "ground_state": {"method": "r²SCAN", "program": "our DFT code", "energy_above_hull_meV_per_atom": 0, "magnetic_order": "none"}, "notes_on_the_results": {"notes": ["Aligned by the mean electrostatic potential, HSE06's valence-band top lies 0.74 eV below r²SCAN's, and its conduction-band bottom 0.60 eV above r²SCAN's, whose gap is 3.85 eV with the supercell's settings. Unless it is said below, a deep level stays put while those edges move, so its depth changes by that edge's shift.", "The level (+1/−1) takes more than one electron at once (negative U), and there the charge 0 lies 0.74 eV higher with its electron self-trapped (and its self-interaction taken out).", "At a charge of +1, it has 1 O at 0.99 Å. At a charge of −1, it has 1 Ti at 2.05 Å, 6 O at 2.42 Å and 5 Y at 2.48 to 2.64 Å.", "These further numbers aren't settled. The distortion that traps the electron costs 0.91 eV, so that its light would peak at 3.45 eV.", "With the Fermi level at the valence-band top, the formation energy is 2.36 eV at a charge of 0. By these runs that charge is never stable.", "H₂ is taken as no richer than at 1000 K and 1 bar, and all else is at 0 K. Steam and hydrogen's other gaseous compounds are counted only as solids at 0 K, so in a crystal that hydrogen reduces easily the true formation energy is higher. With the Fermi level less than 2.00 eV above the valence-band top its energy is below zero, so it would form until it had pushed the Fermi level back."]}, "run_times": {"this_property": ["Our DFT code, r²SCAN single point (32 atoms, 24 k-points): 18 s on 4 vCPUs (AMD EPYC).", "Our DFT code, HSE06 single point with band energies (32 atoms, 12 k-points, bands at 3 k-points): 1.8 min on 16 vCPUs (AMD EPYC).", "Our DFT code, r²SCAN single point with band energies (32 atoms, 48 k-points, bands at 4 k-points): 40 s on 4 vCPUs (AMD EPYC).", "Our DFT code, r²SCAN DFPT Γ-point phonons, permittivity and Born charges with their ground state (32 atoms, 24 k-points, further k-points of its own for the field's response): 83 s on 16 vCPUs (AMD EPYC).", "pydefect, finite-size charge corrections, 14 runs: 2 to 5 s each on 4 vCPUs (AMD EPYC), summing to 40 s.", "Its runs, timed or not, include those on the perfect crystal, and any on an element, but not those behind its hull of competing phases."]}}